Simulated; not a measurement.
{"formula": "MgHgCd2S4", "space_group": "I-42m", "property": "point defect", "of": {"defect": "interstitial H"}, "method": {"name": "HSE06 supercell at one k-point, with the atoms held where r²SCAN+rVV10 left them after a search in PBEsol, and corrected for its size", "program": "VASP 6.6.1, with our DFT code for the band gap and the permittivities, and pydefect 0.10.1 for the correction", "known_error": "Hydrogen's levels were 0.09 eV from measured ones on average in eight semiconductors."}, "notes": ["Charges from +1 to −1 were calculated, in a supercell of 48 atoms whose images lie 10.9 Å apart. There, at one mean-value k-point, away from Γ, VASP relaxed ten defect structures with PBEsol, and then, with r²SCAN+rVV10, the best at each charge that the defect held. A relaxation stops, often at its first step in the second functional, once it is predicted to gain under 4 meV more in the first or 8 meV in the second, and that gain is counted. One that runs out of steps may have up to 50 meV left. The size correction (after Kumagai and Oba) uses a static permittivity of 9.7 to 10.7 by axis.", "VASP then ran HSE06 on four of the defect's structures and on the perfect cell, with the atoms held. Those are the states that were stable in r²SCAN or might become so, and the hybrid hasn't tested any other charge. The valence-band top is the perfect cell's highest level, moved by r²SCAN's step from its k-point to the true top, and the gap of 2.2 eV is HSE06's by our DFT code. These values leave out spin–orbit coupling, which hardly changes the ground state's gap.", "Only its likeliest places were calculated, so a lower one may have been missed. Only the nearest neighbours are listed, so longer bonds may be left out.", "A shallow level's depth isn't the hybrid's own, since the model takes its mass and permittivity from the study in r²SCAN.", "The remaining notes are on the crystal's structure and ground state.", "The gap in r²SCAN+rVV10 is typically 20 to 30% too narrow, by our tests."], "values": {"host_band_gap_eV": 2.21, "stable_charges": [1, 0], "transition_levels": [{"charges": "+1/0", "above_valence_band_eV": 2.19, "below_conduction_band_eV": 0.03, "kind": "shallow donor"}]}, "structure": {"cell": {"a": 5.8, "c": 11.644}, "sites": [["Mg", "2a", 0, 0, 0], ["Hg", "2b", 0, 0, 0.5], ["Cd", "4d", 0, 0.5, 0.25], ["S", "8i", 0.2409, 0.2409, 0.1227]], "relaxed_in": "r²SCAN+rVV10", "starting_structure": "a calculated one from the Alexandria database"}, "ground_state": {"method": "r²SCAN+rVV10", "program": "our DFT code", "energy_above_hull_meV_per_atom": 29, "magnetic_order": "none"}, "notes_on_the_results": {"notes": ["As the Fermi level rises through the gap, the defect's charge goes from +1 to 0. (+1/0) is shallow: no deeper state of its electron was found, and a hydrogen-like model with a calculated band mass of 0.19 free-electron masses binds it by roughly 0.026 eV. No negative state was found to be stable in the gap (though the crossing (+1/−1) lies only 0.08 eV inside the conduction band).", "Counting from the valence-band top, the study from r²SCAN+rVV10's energies, in the same gap, has (+1/−1) at 2.14 eV.", "At a charge of +1, it has 1 S at 1.37 Å, and one Hg atom has moved 0.8 Å away from it."]}, "run_times": {"this_property": ["Our DFT code, r²SCAN single point, 2 runs (8 atoms): 6 s (75 k-points) and 14 s (200 k-points) on 4 vCPUs (Intel Xeon 6975P-C).", "Our DFT code, r²SCAN single point with band energies, 3 runs (8 atoms): from 8 s (75 k-points, bands at 3 k-points) to 12 s (75 k-points, bands at 49 k-points) on 4 vCPUs, summing to 30 s.", "Our DFT code, HSE06 single point (8 atoms, 75 k-points): 26 s on 16 vCPUs (AMD EPYC).", "Our DFT code, r²SCAN DFPT Γ-point phonons, permittivity and Born charges with their ground state (8 atoms, 75 k-points, further k-points of its own for the field's response): 33 s on 16 vCPUs (AMD EPYC).", "pydefect, finite-size charge corrections, 18 runs: 2 to 4 s each on 4 vCPUs, summing to 45 s.", "Its runs, timed or not, include those on the perfect crystal, and the semilocal search for the defect's structures."]}}